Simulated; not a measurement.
{"formula": "AgSc(SeO4)2", "space_group": "C2/m", "property": "Seebeck coefficient against doping and temperature", "of": {"carriers": "electrons"}, "method": {"name": "Boltzmann equation at a constant relaxation time, on r²SCAN's bands with spin–orbit coupling", "program": "The DFT code and BoltzTraP2 26.3.1", "known_error": "In our only tests with gaps over 1 eV in r²SCAN, on three oxides and TiCoSb, whose gaps reach 2.2 eV, it fell short of all 14 measured coefficients, typically by a third."}, "notes": ["BoltzTraP2 interpolated the bands from 221 k-points that symmetry leaves distinct, and misses further points near the edges by about 1 meV.", "Each mass is that of one parabolic band with as many electrons and the same conductivity or Seebeck coefficient.", "The values without an axis are for grains of all orientations side by side. In so low a symmetry the axes are the conductivity's principal ones, which are found anew at each doping and temperature.", "While one sign of carrier conducts, the coefficient depends on how the relaxation time changes with energy, and not on its length. The second set of values has scattering in proportion to the density of states, which in doped crystals missed measurements by more, nearly always falling short, and sometimes had the wrong sign.", "Doping only moves the Fermi level in the static crystal's bands, which is crude at 10²¹ per cm³. Phonon drag and polarons are left out, and whether the crystal can be so doped or so heated isn't calculated.", "The remaining notes are on the crystal's structure and ground state.", "r²SCAN puts Cu's and Ag's filled d levels too high, so such a compound's gap is typically 0.8 to 1.5 eV too narrow, and can close."], "structure": {"cell": {"a": 8.59, "b": 5.611, "c": 7.308, "beta": 91.4}, "sites": [["Ag", "2a", 0, 0, 0], ["Sc", "2c", 0, 0, 0.5], ["Se", "4i", 0.3531, 0, 0.2694], ["O", "4i", 0.233, 0, 0.4414], ["O", "4i", 0.2693, 0, 0.0695], ["O", "8j", 0.0337, 0.2614, 0.7061]], "relaxed_in": "r²SCAN", "starting_structure": "a calculated one, made by putting other elements into a structure from the Materials Project or the Crystallography Open Database and relaxing it with the learned potential PET-OMat"}, "values": {"net_doping_per_cm3": [1e+18, 1e+19, 1e+20, 1e+21], "seebeck_coefficient_microvolt_per_K": {"300 K": [-439, -251, -123, -47], "600 K": [-583, -388, -214, -84], "900 K": [-659, -462, -272, -110]}, "seebeck_coefficient_with_scattering_by_density_of_states_microvolt_per_K": {"300 K": [-358, -168, -26, -17], "600 K": [-467, -272, -102, -38], "900 K": [-545, -348, -166, -56]}, "seebeck_coefficient_by_axis_microvolt_per_K": {"best conducting": {"300 K": [-447, -260, -134, -52], "600 K": [-599, -404, -228, -93], "900 K": [-675, -478, -288, -122]}, "second": {"300 K": [-434, -246, -115, -47], "600 K": [-574, -379, -206, -81], "900 K": [-649, -452, -264, -102]}, "third": {"300 K": [-433, -244, -112, -29], "600 K": [-564, -368, -193, -58], "900 K": [-632, -434, -245, -82]}}, "conductivity_over_relaxation_time_1e18_per_ohm_m_s": {"300 K": [0.048, 0.47, 4.0, 27], "600 K": [0.038, 0.37, 3.4, 25], "900 K": [0.031, 0.31, 3.0, 24]}, "conductivity_over_relaxation_time_by_axis_1e18_per_ohm_m_s": {"best conducting": {"300 K": [0.061, 0.6, 5.5, 44], "600 K": [0.053, 0.53, 5.0, 43], "900 K": [0.048, 0.47, 4.6, 40]}, "second": {"300 K": [0.046, 0.45, 3.6, 22], "600 K": [0.034, 0.34, 3.0, 21], "900 K": [0.027, 0.27, 2.6, 19]}, "third": {"300 K": [0.036, 0.35, 2.8, 14], "600 K": [0.026, 0.26, 2.2, 13], "900 K": [0.019, 0.19, 1.8, 11]}}, "fermi_level_above_the_conduction_band_bottom_eV": {"300 K": [-0.06, 0.0, 0.1, 0.28], "600 K": [-0.2, -0.08, 0.06, 0.27], "900 K": [-0.38, -0.19, -0.01, 0.25]}, "conductivity_mass_in_electron_masses": {"300 K": [0.59, 0.6, 0.71, 1.1], "600 K": [0.74, 0.75, 0.82, 1.1], "900 K": [0.9, 0.9, 0.94, 1.2]}, "seebeck_mass_in_electron_masses": {"300 K": [0.66, 0.69, 1.0, 1.6], "600 K": [1.0, 1.0, 1.2, 1.5], "900 K": [1.2, 1.2, 1.3, 1.3]}, "highest_power_factor_over_relaxation_time_1e10_W_per_m_K2_s": {"300 K": 6.9, "600 K": 20, "900 K": 32}, "doping_at_that_power_factor_per_cm3": {"300 K": 3e+20, "600 K": 4e+20, "900 K": 5e+20}, "seebeck_coefficient_at_that_power_factor_microvolt_per_K": {"300 K": -86, "600 K": -125, "900 K": -153}, "with_a_coefficient_of_at_least_100_microvolt_per_K": {"highest_power_factor_over_relaxation_time_1e10_W_per_m_K2_s": {"300 K": 6.8}, "doping_at_that_power_factor_per_cm3": {"300 K": 2e+20}, "seebeck_coefficient_at_that_power_factor_microvolt_per_K": {"300 K": -100}}, "gap_of_these_bands_eV": 2.53}, "ground_state": {"method": "r²SCAN", "program": "dft", "energy_above_hull_meV_per_atom": 12, "magnetic_order": "none"}, "notes_on_the_results": {"notes": ["The bands have a gap of 2.53 eV, against a gap of 2.58 eV without spin–orbit coupling.", "Within 0.3 eV of their bottom, the conduction bands have minima at Γ (one valley) and at the zone-boundary point k = (1, 0, −0.5) (one valley, 0.09 eV higher). Here k is in the reciprocal axes of the conventional cell. Valleys with a barrier of under 15 meV between them count as one.", "The highest power factor is sought among the dopings of 10¹⁷ to 10²¹ per cm³ that give the coefficient the carriers' own sign, and leave the Fermi level within 0.5 eV of the gap. At 300 K its coefficient is under 100 μV/K in size, so the carriers' own conduction of heat would leave a poor thermoelectric."]}, "run_times": {"this_property": ["r²SCAN+SOC single point with band energies, 3 runs (12 atoms, 48 k-points): from 14 s (bands at 72 k-points) to 23 s (bands at 142 k-points) on 16 vCPUs (AMD EPYC), summing to 51 s.", "BoltzTraP2, band interpolation and Boltzmann transport (12 atoms, 6 bands, 221 irreducible k-points): 5 s on 4 vCPUs (AMD EPYC).", "BoltzTraP2, band interpolation and search for valleys (12 atoms, 6 bands, 221 irreducible k-points): 3 s on 4 vCPUs (AMD EPYC).", "Together these used 14 vCPU-minutes."]}}